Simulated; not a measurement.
{"formula": "Ti3TeS8", "space_group": "R-3m", "property": "band gap", "method": {"name": "HSE06, without phonons or spin–orbit coupling, but for the values that name the coupling", "program": "dft"}, "notes": ["The change that spin–orbit coupling makes to the gap is from HSE06 made self-consistent with it.", "Coordinates of k are in the reciprocal axes of the conventional cell."], "structure": {"cell": {"a": 7.069, "c": 17.687}, "sites": [["Ti", "9d", 0.5, 0, 0.5], ["Te", "3b", 0, 0, 0.5], ["S", "6c", 0, 0, 0.2442], ["S", "18h", 0.1582, 0.8418, 0.0871]], "relaxed_in": "r²SCAN+rVV10", "starting_structure": "a calculated one from the Alexandria database"}, "values": {"band_gap_eV": 0.98, "gap_type": "indirect", "valence_top_at": "zone-boundary point k = (0, 0.5, 1)", "conduction_bottom_at": "Γ", "least_direct_gap_eV": 1.26, "least_direct_gap_at": "zone-boundary point k = (0, 0.5, 1)", "band_gap_with_spin_orbit_eV": 0.97, "least_direct_gap_with_spin_orbit_eV": 1.26}, "ground_state": {"method": "r²SCAN+rVV10", "program": "dft", "energy_above_hull_meV_per_atom": 60, "band_gap_eV": 0.6, "band_gap_with_spin_orbit_eV": 0.6, "magnetic_order": "none"}, "notes_on_the_results": {"notes": ["The remaining notes are on the crystal's structure and ground state.", "The crystal's relaxation began in space group C2/m with 12 atoms in the primitive cell, and ended within 0.03 Å of the higher symmetry of space group R-3m."], "on_the_method": {"known_error": "In our tests on 27 semiconductors to which it gave under 1 eV, HSE06 missed the measured gap by 0.2 eV on average."}}, "run_times": {"this_property": ["HSE06 single point, 2 runs (12 atoms): 8 s (16 k-points) and 20 s (4×4×4 k-mesh) on 16 vCPUs (AMD EPYC).", "HSE06 single point (12 atoms, 4×4×4 k-mesh): 87 s on 16 vCPUs (AMD EPYC).", "HSE06+SOC single point (12 atoms, 16 k-points): 40 s on 16 vCPUs (AMD EPYC).", "Together these used 41 vCPU-minutes."]}}